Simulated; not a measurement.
{"formula": "La2GeTe", "space_group": "R-3m", "property": "relaxed structure and formation energy", "method": {"name": "r²SCAN+rVV10", "program": "dft", "known_error": "On compounds with a large volume per atom in our tests, it missed measured formation enthalpies by 0.06 eV per atom and volumes by 1.7% on average. Its competing phases and elements may have used one too. Put on one zero, their energies agreed within 0.13 meV per atom in nine of ten, but about one magnetic run in fifty ended in another state."}, "notes": ["A learned potential took the relaxation's first steps, and DFT finished it. No distortion of lower symmetry was looked for, except any that an order of spins or orbitals brings, so the crystal may be unstable against one.", "The values with spin–orbit coupling rest on a further run, with no atom moved. All the others leave it out.", "The hull is built from a list of measured and predicted phases of these elements, in the same method. Most of those were relaxed by a learned potential and then loosely by DFT, which in a few left the potential's cell as it was.", "The formation energy is relative to double hcp La, diamond Ge and trigonal Te.", "Our list of phases has no other structure of this formula, so none was compared."], "caution": "Some of these results are doubtful; see the notes after them.", "structure": {"cell": {"a": 4.484, "c": 22.432}, "sites": [["La", "6c", 0, 0, 0.2586], ["Ge", "3a", 0, 0, 0], ["Te", "3b", 0, 0, 0.5]], "relaxed_in": "r²SCAN+rVV10", "before_relaxation": {"source": "a calculated one from the Alexandria database", "space_group": "R-3m", "cell": {"a": 4.495, "c": 22.456}, "sites": [["La", "6c", 0, 0, 0.2582], ["Ge", "3a", 0, 0, 0], ["Te", "3b", 0, 0, 0.5]]}}, "values": {"formation_energy_eV_per_atom": -1.494, "energy_above_hull_meV_per_atom": 0, "cohesive_energy_eV_per_atom": 5.25, "band_gap_eV": 0.0, "states_at_fermi_level_per_eV_per_atom": 0.09, "unenhanced_sommerfeld_coefficient_mJ_per_K2_per_mol_of_atoms": 0.2, "density_g_per_cm3": 6.1, "volume_Å3_per_atom": 32.55, "magnetic_order": "none", "formation_energy_with_spin_orbit_eV_per_atom": -1.493, "band_gap_with_spin_orbit_eV": 0.0, "states_at_fermi_level_with_spin_orbit_per_eV_per_atom": 0.1, "dimensions_of_bonding": 3, "is_polar": false, "nearest_neighbours_Å": {"La–Ge": 3.08, "La–Te": 3.31}, "neighbours": {"La": "3 Ge at 3.08 Å and 3 Te at 3.31 Å", "Ge": "6 La at 3.08 Å [octahedron, angles 87 to 93°]", "Te": "6 La at 3.31 Å [TeLa₆ octahedron, angles 85 to 95°]"}, "lowest_mixture_of_other_formulas": [{"formula": "La3GeTe2", "space_group": "Fddd", "share_of_atoms": 0.75, "formation_energy_eV_per_atom": -1.658, "structure_is_from": "Alexandria"}, {"formula": "LaGe", "space_group": "Cmcm", "share_of_atoms": 0.25, "formation_energy_eV_per_atom": -0.961, "structure_is_from": "the Materials Project"}], "energy_above_that_mixture_meV_per_atom": -10}, "notes_on_the_results": {"notes": ["The states at the Fermi level are averaged over about 0.1 eV. Its bands overlap so little that this average may be what gives it most of them, so they and the Sommerfeld coefficient are only rough.", "Through its 3 Te, La shares edges with 3 La, and corners with 9 La (La–Te–La 85 to 180°). That count leaves out Ge.", "The relaxed crystal is itself among the listed phases, one from Alexandria.", "No lower state came from starting with parallel spins.", "It has no gap, as the valence and conduction bands overlap, by at least 0.16 eV.", "With spin–orbit coupling it has no gap, as the valence and conduction bands overlap by at least 0.21 eV. Without it there is none, as they overlap by at least 0.16 eV. The two overlaps come from different k-points, so a change in them needn't all be the coupling's.", "Its bands, in r²SCAN+rVV10, touch or overlap only slightly, and that functional can close a real gap."]}, "run_times": {"relaxation_and_ground_state": ["The learned potential PET-MAD, first guess at the structure, which DFT may not use (4 atoms): 10 s on 4 vCPUs (Intel Xeon).", "r²SCAN+rVV10 single point, 4 runs (4 atoms): from 9 s (64 k-points, spin-polarised) to 11 s (256 k-points, spin-polarised, light settings) on 4 vCPUs (AMD EPYC), summing to 38 s.", "r²SCAN+rVV10 relaxation (4 atoms, 338 k-points, 5 steps): 20 s on 4 vCPUs (AMD EPYC).", "r²SCAN+rVV10 relaxation (4 atoms, 1,728 k-points, 4 steps): 10 s on 16 vCPUs (AMD EPYC).", "r²SCAN+rVV10 single point with band energies, 2 runs (4 atoms, 392 k-points): 10 s (bands at 14 k-points) and 18 s (bands at 180 k-points) on 4 vCPUs (AMD EPYC).", "r²SCAN+rVV10 single point with band energies (4 atoms, 392 k-points, bands at 664 k-points): 9 s on 16 vCPUs (AMD EPYC).", "r²SCAN+rVV10 single point with density of states (4 atoms, 1,323 k-points): 6 s on 16 vCPUs (AMD EPYC).", "r²SCAN+rVV10+SOC single point with density of states (4 atoms, 1,323 k-points): 16 s on 16 vCPUs (AMD EPYC).", "r²SCAN+rVV10+SOC single point with band energies (4 atoms, 1,323 k-points, bands at 11 k-points): 18 s on 16 vCPUs (AMD EPYC).", "Together these used 22 vCPU-minutes."]}}